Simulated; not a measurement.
{"step": "N2H4* → NH2NH* + H*", "covered_by": "acac*, 2 in the cell, or 1.3 a nm²", "abbreviations": {"acac": "acetylacetonate, C5H7O2"}, "face": "Rh(111)", "about": "Part of a network of reactions for the thermal atomic layer deposition of Rh on itself. The slab was cut from the crystal at rev-vdW-DF2's lattice (a = 3.811 Å), and is 6.6 Å thick, with its lowest 50% of atoms held. In rev-vdW-DF2's tests of this slab with Cl, CO and an adatom, a finer k-mesh than the energies' moved an energy of adsorption by up to 0.01 eV (0.6%), a wider cell (where the site was the same) by 0.04 eV (2.1%), and more held layers by 0.06 eV (3.0%), where the percentages are of those energies' mean size. The clean slab has no moment in rev-vdW-DF2, but r²SCAN+rVV10 has a magnetic state that is 3 meV an atom lower, which isn't used.", "method": "Plane-wave PAW DFT in our DFT code. rev-vdW-DF2 made the structures and vibrations, from starts that learned potentials proposed, and r²SCAN+rVV10, optB88-vdW and RPBE are single points on those structures. optB88-vdW is close kin to rev-vdW-DF2, so their agreement shows little. RPBE has no dispersion, so it binds large fragments too weakly, to the slab and to each other. A star marks what is adsorbed. Energies are electronic, with no zero-point energy unless they say so. PET-MAD ran with D3 dispersion. The slab is Rh100, with its lowest 50 atoms held, in a cell of 1.57 nm² by 25 Å, with a dipole correction. Its k-mesh is 2×2 shifted for structures and 3×3 for energies, which are extrapolated from a Gaussian smearing of 0.2 eV. Each energy had a search for lower electronic states. rev-vdW-DF2's also tested for a magnet, and the other methods have spin only where it found one. In a bond or a structure the slab's atoms are marked (s) and the layer's (l), and z is from the slab's highest atom under the layer alone. Atoms count as bonded within 1.22 times the sum of their covalent radii plus 0.1 Å, and hollows of different stacking aren't told apart. Wavenumbers are with the slab held still, so by the reduced mass the stretch of a bond to one of its atoms is too low, by up to about half where that atom is much the lighter. The layer is held still too, so the stretch of a heavy atom's bond to one of its light atoms can be several times too low. The layer's copies are spectators, and whatever the equation names is added to them. Every structure has that same count, which stay whole on the slab but are arranged anew, and its energy is taken against the layer alone, as its own search arranged it, which needn't be the lowest way. What is added can squeeze the spectators into the rest of a small cell, which can cost more than on a wide face at this coverage. Only a metal atom that is added, bare or in a complex, may bond to spectators, and not if one of its ligands is their like. Any other bond to one counts as another species, and so as another step. Whether such a layer would form, or last at a process's temperature, isn't tested here. Each reactant and product is at its lowest found, in a cell of its own with the whole layer.", "the_layer_alone_in_rev-vdW-DF2": {"copies_by_their_bonds": {"C to 1 Rh (×3); O to 1 Rh; O to 2 Rh": 2}}, "search": "The learned potential PET-MAD began 18 scans and 40 guesses with the bonds half made, tried tops in 64 further arrangements of the spectators, and refined the lowest. DFT tried 3 of its lowest paths, and a lower one may exist. Moves between sites, of the spectators too, are taken to be faster than the step.", "known_errors": ["Against 15 barriers of small molecules on Ru, Rh, Ir and NiAl, derived from measurements (three are those of functionals that match molecular beams, one of them RPBE), the mean absolute error was 0.41 eV (46% of the mean size) in rev-vdW-DF2, 0.50 (55%) in r²SCAN+rVV10, 0.35 (39%) in optB88-vdW and 0.16 (18%) in RPBE. On average rev-vdW-DF2 put the 7 from the gas 0.56 eV (77%) too low, the 5 splittings on the surface 0.29 eV (31%) too low and the 3 recombinations 0.28 eV (22%) too high. In rev-vdW-DF2, 29 differences between them of over 0.2 eV (0.87 on average) were 58% off, and 86% had the right sign. So rev-vdW-DF2 missed our pass mark (0.2 eV and 25%, with differences under 50% off and 85% right in sign). RPBE met it. Trends between faces are barely tested. No measured case had a halogen, a precursor or a large ligand, or was on Mo or a silicide.", "That check is of clean faces. Among spectators only two values were checked, water's binding among O on Ru and CO's barrier to burning among O on Rh (with 0.44 of a layer, against the measured 0.5), and the mean absolute error was 0.18 eV (20% of the mean size) in rev-vdW-DF2, 0.33 (37%) in r²SCAN+rVV10, 0.18 (21%) in optB88-vdW and 0.27 (30%) in RPBE. These are too few for a pass.", "A lower arrangement may exist. A fragment that is no step's reactant has seldom had such a start.", "Of 161 random states and tops on covered faces, a search twice as long from another seed found one lower by over 0.1 eV for 29 (18%), by 1.12 eV at most, and only a higher one for 25. It found one for 1 of the 2 that had none.", "In 14 random cases with no spin in the narrower cells, VASP's r²SCAN+rVV10 gave the saddles' heights over their two ends within 0.008 eV of this program's on average (1.0% of their mean size), and 0.04 eV at worst."], "outcome": "The top is a saddle that was converged on DFT's forces, with a negative curvature along its mode. DFT relaxations from its two sides gave the structures before and after it. Those could stop at 0.05 eV/Å, so either may be a shelf and no true minimum.", "top_above_the_reactants_eV": {"covered": {"rev-vdW-DF2": 0.95, "r²SCAN+rVV10": 1.02, "optB88-vdW": 0.98, "RPBE": 0.99, "range": "0.07 eV, 7% of their mean size (0.07 eV without RPBE)"}, "clean": {"rev-vdW-DF2": 0.83, "r²SCAN+rVV10": 0.88, "optB88-vdW": 0.86, "RPBE": 0.88}}, "top_above_the_free_molecule_eV": {"covered": {"rev-vdW-DF2": -0.84, "r²SCAN+rVV10": -0.99, "optB88-vdW": -0.8, "RPBE": 0.23, "range": "1.22 eV, 171% of their mean size (0.19 eV without RPBE)", "signs": "differ, but only by RPBE's"}, "clean": {"rev-vdW-DF2": -0.73, "r²SCAN+rVV10": -0.88, "optB88-vdW": -0.66, "RPBE": 0.28}}, "top_above_the_products_eV": {"covered": {"rev-vdW-DF2": 1.17, "r²SCAN+rVV10": 1.31, "optB88-vdW": 1.14, "RPBE": 1.13, "range": "0.18 eV, 15% of their mean size (0.17 eV without RPBE)"}, "clean": {"rev-vdW-DF2": 1.24, "r²SCAN+rVV10": 1.38, "optB88-vdW": 1.21, "RPBE": 1.16}}, "reaction_energy_eV": {"covered": {"rev-vdW-DF2": -0.22, "r²SCAN+rVV10": -0.28, "optB88-vdW": -0.16, "RPBE": -0.14, "range": "0.14 eV, 70% of their mean size (0.12 eV without RPBE)", "signs": "agree"}, "clean": {"rev-vdW-DF2": -0.4, "r²SCAN+rVV10": -0.5, "optB88-vdW": -0.35, "RPBE": -0.28}}, "rise_of_the_top_from_the_clean_face_eV": {"rev-vdW-DF2": -0.11, "r²SCAN+rVV10": -0.11, "optB88-vdW": -0.13, "RPBE": -0.05, "range": "0.08 eV, of values near zero (0.02 eV without RPBE)", "signs": "agree"}, "rates": {"about": "By transition-state theory, at kT/h over the highest in free energy of the top and the two sides, with no tunnelling, diffusion or count of equivalent paths. Where two fragments meet, a constant is per site, and is to be multiplied by both coverages. The adsorbate's atoms vibrate harmonically on a rigid slab, with imaginary modes and those under 50 cm⁻¹ raised to that, which understates the entropy of what is loosely bound. They leave out the layer's own vibrations and the entropy of its arrangements.", "°C": [200, 300, 400], "forward": {"rev-vdW-DF2_zero_point_change_to_the_top_eV": -0.24, "rev-vdW-DF2_prefactor_over_the_top_at_300_°C_per_s": "5.7e+12", "log10_rate_constant_per_s": {"rev-vdW-DF2": [5.0, 6.4, 7.5], "r²SCAN+rVV10": [4.3, 5.8, 6.9], "optB88-vdW": [4.7, 6.2, 7.2], "RPBE": [4.7, 6.1, 7.2], "range": [0.7, 0.6, 0.6], "range_without_RPBE": [0.7, 0.6, 0.6]}}, "backward": {"rev-vdW-DF2_zero_point_change_to_the_top_eV": -0.07, "rev-vdW-DF2_prefactor_over_the_top_at_300_°C_per_s": "1.5e+13", "log10_rate_constant_per_s": {"rev-vdW-DF2": [1.3, 3.5, 5.0], "r²SCAN+rVV10": [-0.1, 2.3, 4.0], "optB88-vdW": [1.7, 3.7, 5.2], "RPBE": [1.8, 3.8, 5.3], "range": [1.9, 1.5, 1.3], "range_without_RPBE": [1.8, 1.4, 1.2]}}, "from_the_gas": {"about": "Of an ideal gas that is trapped at every collision, and then either leaves or takes this step, on 15 sites a nm². It assumes a free way to where the path begins, which may be a ready hole in the layer, so the real chance may be orders of magnitude lower.", "collisions_per_site_and_s_at_10_Pa": [14000.0, 13000.0, 12000.0], "log10_chance_per_collision_if_the_way_in_is_free": {"rev-vdW-DF2": [0.0, 0.0, 0.0], "r²SCAN+rVV10": [0.0, 0.0, 0.0], "optB88-vdW": [0.0, 0.0, 0.0], "RPBE": [-5.7, -5.4, -5.2], "range": [5.7, 5.4, 5.2], "range_without_RPBE": [0.0, 0.0, 0.0]}}}, "in_rev-vdW-DF2": {"apart": {"N2H4*": "N to 1 Rh (×2)", "H*": "H to 3 Rh", "NH2NH*": "N to 2 Rh; N to 1 Rh"}, "along_the_path": {"before": {"eV_against_the_top_on_the_structures_mesh": -0.95, "parting_N1–H2_Å": 1.03, "bonded": "N to 1 Rh (×2)"}, "top": {"eV_against_the_top_on_the_structures_mesh": 0.0, "parting_N1–H2_Å": 1.6, "bonded": "N to 1 Rh (×2); H to 1 Rh"}, "after": {"eV_against_the_top_on_the_structures_mesh": -0.73, "parting_N1–H2_Å": 3.37, "bonded": "N to 1 Rh (×2); H to 3 Rh"}}, "at_the_top": {"bonds_to_the_slab_Å": {"N1–Rh(s)": [2.06], "H2–Rh(s)": [1.67], "N4–Rh(s)": [2.11]}, "own_bonds_Å": {"N1–H3": 1.03, "N1–N4": 1.44, "N4–H5": 1.03, "N4–H6": 1.04}, "bader_charge_e": 0.04, "bader_charges_e": {"N1": -0.6, "H2": 0.12, "H3": 0.36, "N4": -0.68, "H5": 0.39, "H6": 0.45}, "work_function_eV": {"the_layer_alone": 4.63, "with_it": 4.24}, "wavenumbers_cm-1": "777i 185 232 299 396 448 505 596 703 898 1104 1199 1246 1299 1521 3070 3279 3345", "to_the_nearest_spectators_Å": ["H6–O(l) 1.82", "N1–O(l) 4.27"], "structure_Å": "N1 0.00 0.00 1.81; H2 -0.04 -1.51 1.27; H3 0.53 0.51 2.54; N4 -1.40 0.33 1.89; H5 -1.91 -0.36 2.44; H6 -1.51 1.31 2.23; Rh(s) 0.62 0.33 -0.12; Rh(s) -0.72 -2.06 -0.16; Rh(s) -2.05 0.33 -0.12; O(l) -0.98 3.02 1.91; O(l) 4.23 -0.55 1.54"}}, "notes": ["Some of the clean face's values are from a cell of another width."], "doubts": ["The barrier to getting through the layer from the gas has no estimate here, and may be what limits this step."], "run_times": ["a search for a fragment's layers with the learned potential PET-MAD (226 atoms): 5,466 s on 16 vCPUs (AMD EPYC).", "anneals by molecular dynamics, and relaxations with a learned potential, and not DFT (128 atoms): 128 s on one shared H100.", "relaxations with a learned potential, and not DFT (128 atoms): 2 s on one shared H100.", "rev-vdW-DF2 relaxation of a slab in our DFT code, 4 runs (128 atoms): 183 to 239 s each on 16 vCPUs (AMD EPYC).", "rev-vdW-DF2 single point on a slab in our DFT code, with a search for lower electronic states, 4 runs (128 to 134 atoms): 55 to 1,309 s each on 16 vCPUs (AMD EPYC, Intel Xeon).", "a search for a fragment's poses with the learned potential PET-MAD (106 atoms): 312 s on 16 vCPUs (AMD EPYC).", "a search for a step's saddles with the learned potential PET-MAD, 2 runs (106 to 134 atoms): 1,874 to 2,065 s each on 16 vCPUs (AMD EPYC, Intel Xeon).", "a search for a fragment's poses among spectators with the learned potential PET-MAD (134 atoms): 573 s on 16 vCPUs (AMD EPYC).", "rev-vdW-DF2 search for a saddle and its ends in our DFT code, with the learned potential PET-MAD choosing the steps (134 atoms): 2,083 s on 16 vCPUs (AMD EPYC).", "r²SCAN+rVV10 single point on a slab in our DFT code, with a search for lower electronic states, 2 runs (128 to 134 atoms): 434 to 812 s each on 16 vCPUs (AMD EPYC, Intel Xeon).", "optB88-vdW single point on a slab in our DFT code, with a search for lower electronic states, 2 runs (128 to 134 atoms): 114 to 411 s each on 16 vCPUs (AMD EPYC, Intel Xeon).", "RPBE single point on a slab in our DFT code, with a search for lower electronic states, 2 runs (128 to 134 atoms): 96 to 229 s each on 16 vCPUs (AMD EPYC, Intel Xeon).", "rev-vdW-DF2 force constants of an adsorbate by finite differences in our DFT code (134 atoms): 1,505 s on 16 vCPUs (AMD EPYC)."]}